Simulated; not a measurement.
{"formula": "Ba2CaTeO6", "space_group": "Fm-3m", "property": "shifts of the vibrations at Γ with pressure", "method": {"name": "harmonic modes at Γ, from force constants by perturbation theory in r²SCAN, in cells with 2% less and more volume, with the shape and atoms relaxed", "program": "The DFT code, with our own scripts for the modes and their slopes", "known_error": "In our tests on 14 insulators without moments, half of 62 measured slopes, all under 10 cm⁻¹ per GPa, were met within 0.4, and nine in ten within 1.1."}, "notes": ["A Grüneisen parameter is −d ln ν/d ln V, and a slope is that times the frequency over the bulk modulus, both at zero pressure and 0 K.", "Under 50 cm⁻¹ neither a Grüneisen parameter nor a slope counts as a value, since a small error in the forces can change them much.", "In our tests, two codes' Grüneisen parameters differed by up to 0.15 for lines above 170 cm⁻¹, and mostly by up to 0.4 for those from 90 to 150, and none under 90 was compared. For a line near 90 cm⁻¹ that pressure softens fast, they were −5.9 and −4.4.", "Polar modes are taken at their transverse frequencies.", "The values leave out spin–orbit coupling.", "The remaining notes are on the crystal's structure and ground state.", "The gap in r²SCAN is typically 20 to 30% too narrow, by our tests."], "structure": {"cell": {"a": 8.409}, "sites": [["Ba", "8c", 0.25, 0.25, 0.25], ["Ca", "4a", 0, 0, 0], ["Te", "4b", 0.5, 0.5, 0.5], ["O", "24e", 0.2705, 0, 0]], "relaxed_in": "r²SCAN", "starting_structure": "a calculated one from the Materials Project"}, "values": {"highest_mode_slope_cm-1_per_GPa": 7.4, "highest_mode_gruneisen_parameter": 1.17, "least_gruneisen_parameter_of_modes_from_50_cm-1": 0.55, "modes": [{"frequency_cm-1": 36, "symmetry": "T1g", "allowed_in": "neither Raman nor infrared", "gruneisen_parameter": null, "slope_cm-1_per_GPa": null, "kinetic_energy_and_motion": "O 100%; turns TeO₆ groups"}, {"frequency_cm-1": 102, "symmetry": "T2g", "allowed_in": "Raman", "gruneisen_parameter": 2.5, "slope_cm-1_per_GPa": 2.1, "kinetic_energy_and_motion": "Ba 100%"}, {"frequency_cm-1": 114, "symmetry": "T1u", "allowed_in": "infrared", "gruneisen_parameter": 3.4, "slope_cm-1_per_GPa": 3.3, "kinetic_energy_and_motion": "Ba 48%, O 24%, Te 24%"}, {"frequency_cm-1": 256, "symmetry": "T2u", "allowed_in": "neither Raman nor infrared", "gruneisen_parameter": 0.69, "slope_cm-1_per_GPa": 1.5, "kinetic_energy_and_motion": "O 100%; bends TeO₆ groups"}, {"frequency_cm-1": 265, "symmetry": "T1u", "allowed_in": "infrared", "gruneisen_parameter": 1.73, "slope_cm-1_per_GPa": 3.9, "kinetic_energy_and_motion": "Ca 80%, O 19%"}, {"frequency_cm-1": 373, "symmetry": "T1u", "allowed_in": "infrared", "gruneisen_parameter": 0.55, "slope_cm-1_per_GPa": 1.7, "kinetic_energy_and_motion": "O 47%, Te 43%; bends TeO₆ groups"}, {"frequency_cm-1": 394, "symmetry": "T2g", "allowed_in": "Raman", "gruneisen_parameter": 0.55, "slope_cm-1_per_GPa": 1.9, "kinetic_energy_and_motion": "O 100%; bends TeO₆ groups"}, {"frequency_cm-1": 597, "symmetry": "Eg", "allowed_in": "Raman", "gruneisen_parameter": 1.6, "slope_cm-1_per_GPa": 8.1, "kinetic_energy_and_motion": "O 100%; stretches Te–O antisymmetrically"}, {"frequency_cm-1": 650, "symmetry": "T1u", "allowed_in": "infrared", "gruneisen_parameter": 1.49, "slope_cm-1_per_GPa": 8.2, "kinetic_energy_and_motion": "O 91%; stretches Te–O antisymmetrically"}, {"frequency_cm-1": 745, "symmetry": "A1g", "allowed_in": "Raman", "gruneisen_parameter": 1.17, "slope_cm-1_per_GPa": 7.4, "kinetic_energy_and_motion": "O 100%; stretches Te–O symmetrically"}], "bulk_modulus_GPa": 118}, "measured": ["The measured highest Raman-active phonon that isn't an LO mode is 748 cm⁻¹, by Raman scattering (Liegeois-Duyckaerts and Tarte, Spectrochimica Acta Part A, 1974).", "A measured frequency includes anharmonicity, which a harmonic one leaves out, and a mode that the measurement doesn't see can lie higher."], "ground_state": {"method": "r²SCAN", "program": "dft", "energy_above_hull_meV_per_atom": 0, "magnetic_order": "none"}, "notes_on_the_results": {"notes": ["A separate calculation of its harmonic spectrum, by frozen waves, found no imaginary mode at its own wavevectors."]}, "run_times": {"this_property": ["r²SCAN relaxation in a fixed cell, 3 runs (10 atoms, 7×7×7 k-mesh): from 9 s (1 step) to 16 s (3 steps) on 4 vCPUs (AMD EPYC), summing to 38 s.", "r²SCAN DFPT Γ-point phonons with their ground state, 3 runs (10 atoms, 4×4×4 k-mesh): 28 to 35 s each on 4 vCPUs (AMD EPYC), summing to 92 s.", "Together these used 8.7 vCPU-minutes."]}}